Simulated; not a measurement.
{"formula": "FeAl", "space_group": "P4/mmm", "property": "relaxed structure and ground state", "method": {"name": "LAK", "program": "VASP 6.6.1", "in_general": "The crystal is relaxed with density functional theory in VASP, a plane-wave PAW code, using LAK, a meta-GGA functional, with spin. DFT starts from a learned potential's guess (PET-MAD or PET-OMat) where that lies near the starting structure, and from the starting structure too where the guess goes far. A few collinear magnetic orders are tried wherever a moment survives, and the relaxation keeps the starting symmetry unless such an order lowers it. All this is at 0 K, for perfectly ordered crystals, without zero-point energy, spin–orbit coupling, a Hubbard U or long-range dispersion forces. VASP gives the energies, forces and stresses, and our own optimiser moves the atoms and the cell, with the stress corrected for the finite cutoff."}, "structure": {"cell": {"a": 3.15, "c": 2.714}, "sites": [["Fe", "1a", 0, 0, 0], ["Al", "1d", 0.5, 0.5, 0.5]], "relaxed_in": "LAK", "starting_structure": "a measured one from the Crystallography Open Database", "before_relaxation": {"space_group": "Pm-3m", "cell": {"a": 2.91}, "sites": [["Fe", "1a", 0, 0, 0], ["Al", "1b", 0.5, 0.5, 0.5]]}}, "values": {"volume_Å3_per_atom": 13.46, "density_g_per_cm3": 5.11, "formation_energy_eV_per_atom": -0.098, "band_gap_eV": 0.0, "magnetic_order": "antiferromagnetic", "net_spin_moment_μB_per_formula_unit": 0.0, "largest_atomic_spin_moment_μB": 2.66}, "measured": ["Measured at an unlisted temperature, in space group Pm-3m: a = 2.910 Å (Makhlouf et al., Journal of Magnetism and Magnetic Materials 135, 257, 1994; COD 1541193). The relaxed volume is 9.3% larger. The relaxed crystal is less symmetric than the measured one: its cell's shape differs by strains of up to 9.9%."], "notes_on_the_results": {"notes": ["Relaxed FeAl: space group P4/mmm, 2 atoms in the primitive cell, 13.46 Å³ per atom, 5.11 g/cm³", "The crystal began in space group Pm-3m with 2 atoms in the primitive cell, and lost some of that symmetry.", "Neighbours: Fe has 8 Al at 2.61 Å and 2 Fe at 2.71 Å. Al has 8 Fe at 2.61 Å and 2 Al at 2.71 Å.", "Formation energy: −0.098 eV per atom, from ferromagnetic bcc Fe (space group Im-3m) and fcc Al (space group Fm-3m).", "Magnetism: antiferromagnetic, with no net moment. Spins are parallel out to 2.71 Å, and opposed in all of the Fe–Fe pairs at 3.15 Å and in all at 4.16 Å. The spins form alternating (110) layers, 2.2 Å apart. The moments within atomic spheres, whose radii are about 0.4 of each atom's shortest bond and so grow with it, are Fe ±2.66 μB.", "This is the lowest state found from six collinear starts. On the structure to which parallel spins first relaxed, rougher runs with fewer k-points give the states these energies in meV per Fe, by the share of Fe–Fe pairs that are opposed: this order (2/3 at 2.99 Å), −157; 1/3 at 2.99 Å, −38; parallel, 0; half at 2.99 Å, +36; all at 2.99 Å, +49. With each relaxed and with the full k-points, this state lies 120 meV per Fe below parallel spins. The list leaves out the state without moments, which lies at +495.", "Parallel spins gain 143 meV per Fe by a distortion that changes the crystal's symmetry, to which an opposed order led, and the comparison allows for that.", "Band gap (LAK): none, so it is a metal. The density of states at the Fermi level, averaged over about 0.1 eV, is 0.38 per eV per atom."]}, "run_times": {"this_calculation": ["VASP, LAK single point, 9 runs (light settings): from 22 s (2 atoms, 256 k-points, spin-polarised) to 11 min (8 atoms, 512 k-points, spin-polarised) on 4 vCPUs (AMD EPYC), summing to 22 min.", "The learned potential PET-OMat, finite-difference Hessian to precondition DFT's relaxation, 7 runs: from 7 s (2 atoms) to 14 s (4 atoms) on 4 vCPUs (AMD EPYC), summing to 73 s.", "VASP, LAK relaxation, 5 runs (spin-polarised): from 3.1 min (2 atoms, 2,048 k-points, 4 steps) to 11 min (4 atoms, 350 k-points, 8 steps) on 4 vCPUs (AMD EPYC), summing to 29 min.", "VASP, LAK relaxation, 2 runs (4 atoms, 2,000 k-points, spin-polarised, 4 steps): 6.3 to 6.8 min each on 16 vCPUs.", "VASP, LAK single point with band energies (4 atoms, 2,000 k-points, bands at 213 k-points, spin-polarised): 5.3 min on 16 vCPUs (AMD EPYC).", "Together these used 8.4 vCPU-hours."]}}